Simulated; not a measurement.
{"formula": "LiYI3", "space_group": "P2_1/m", "property": "magnetic ground state among collinear orders", "method": {"name": "r²SCAN+rVV10", "program": "dft", "known_error": "On insulators without a U in our tests, it told rightly whether a magnet has a net moment or is an antiferromagnet in 124 of 135, missed measured ordered moments by 0.4 μB on average, and gave an order to 9 of 22 that really have none. Its competing phases and elements may have used any of our builds. Put on one zero, their energies agreed within 0.13 meV per atom in nine of ten, but about one magnetic run in fifty ended in another state."}, "notes": ["The moments are spins alone, and a site's is that within a sphere whose radius is about 0.4 of its atom's shortest bond.", "The values with spin–orbit coupling rest on a further run, with no atom moved and the spins started along c. All the others leave it out.", "Without a U, the gap in r²SCAN+rVV10 of a compound with moments on an open d shell can be several times too narrow."], "caution": "Some of these results are doubtful; see the notes after them.", "values": {"magnetic_order": "antiferromagnetic", "kind_of_order_is_decided_in_this_method": true, "net_moment_μB_per_formula_unit": 0.0, "site_moments_μB": {"Y": [0.43, -0.43]}, "with_spin_orbit": {"sizes_of_spin_moments_μB": {"Y": 0.43}}, "without_it_on_the_same_k_points": {"sizes_of_spin_moments_μB": {"Y": 0.43}}, "list_of_orders": [{"order": "the ground state's order (spins opposed in none of the Y–Y pairs at 3.61 Å, all at 7.80 Å and all at 7.93 Å)", "energy_meV_per_magnetic_atom": -2.5}, {"order": "spins opposed in none of the Y–Y pairs at 3.61 Å, all at 7.80 Å and none at 7.93 Å", "energy_meV_per_magnetic_atom": -2.4}, {"order": "parallel spins", "energy_meV_per_magnetic_atom": 0}, {"order": "spins opposed in none of the Y–Y pairs at 3.61 Å, none at 7.80 Å and all at 7.93 Å", "energy_meV_per_magnetic_atom": 0.1}]}, "structure": {"cell": {"a": 7.981, "b": 4.19, "c": 10.28, "beta": 92.85}, "sites": [["Li", "2e", 0.1124, 0.25, 0.3887], ["Y", "2e", 0.4293, 0.25, 0.8653], ["I", "2e", 0.1014, 0.25, 0.6639], ["I", "2e", 0.4453, 0.25, 0.3305], ["I", "2e", 0.7862, 0.25, -0.0068]], "relaxed_in": "r²SCAN+rVV10", "starting_structure": "a calculated one from the Alexandria database"}, "ground_state": {"method": "r²SCAN+rVV10", "program": "dft", "energy_above_hull_meV_per_atom": 50}, "notes_on_the_results": {"notes": ["By their coarse meshes of k-points, the list's energies can be several meV off.", "Spins are parallel out to 6.94 Å, and opposed in all of the Y–Y pairs at 7.80 Å and in all at 7.93 Å. The spins form (101) layers 2.5 to 3.6 Å apart, two up and two down.", "This is the lowest state found from 11 collinear starts. The list's distances and energies, per Y, are from rougher runs with fewer k-points, on the structure relaxed from parallel spins. With the full k-points, and relaxed only where that promised a gain, this state lies 2.6 meV per Y below parallel spins. Relaxing this order promised next to no gain, so its structure is the one to which the parallel start relaxed. The list leaves out further states, from +14.4 up."]}}